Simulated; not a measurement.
{"formula": "Ba5SrTe6", "space_group": "C2/m", "property": "dielectric response", "method": {"name": "r²SCAN perturbation theory for the field, and r²SCAN+rVV10 finite displacements for the vibrations, at 0 K", "program": "dft", "known_error": "In our tests against measurements, in r²SCAN, electronic permittivities of main-group and closed-shell compounds were typically 4% too high (65 crystals), and static ones under 20 were 4% off (85, mostly measured at room temperature)."}, "notes": ["The indices and the reflectance, at normal incidence, hold well below the gap and above the vibrations, and the polarisability is by Clausius and Mossotti's relation. A single permittivity is a mean over directions, and the single index and the reflectance follow from the mean electronic permittivity. The principal indices are listed lowest first, and the birefringence is their spread.", "Tensors have x along a and y in the plane of a and b, and a Born tensor is that of the atom at its site's listed position, with a row for each direction of the field. An element's sites are numbered in the structure's order.", "The listed frequencies are harmonic, at Γ and transverse, with each degenerate set given once. Stability away from Γ wasn't calculated.", "The values leave out spin–orbit coupling.", "The remaining notes are on the crystal's structure and ground state.", "The gap in r²SCAN+rVV10 is typically 20 to 30% too narrow, by our tests.", "With spin–orbit coupling a gap in r²SCAN+rVV10 is usually too narrow, so it needn't be nearer the real one than the gap without."], "values": {"static_permittivity": 11.1, "electronic_permittivity": 5.38, "ionic_permittivity": 5.69, "refractive_index": 2.32, "principal_refractive_indices": [2.32, 2.32, 2.321], "birefringence": 0.001, "reflectance_below_the_gap": 0.158, "electronic_polarisability_Å3_per_formula_unit": 71.7, "static_permittivity_tensor": [[11.1, 0, 0], [0, 11.0, 0], [0, 0, 11.1]], "electronic_permittivity_tensor": [[5.38, 0, 0], [0, 5.38, 0], [0, 0, 5.38]], "born_charges_e": [{"site": "Ba1", "mean": 2.52, "tensor": [[2.54, 0, 0.05], [0, 2.48, 0], [0.05, 0, 2.54]]}, {"site": "Ba2", "mean": 2.52, "tensor": [[2.5, 0, -0.03], [0, 2.53, 0], [-0.02, 0, 2.54]]}, {"site": "Ba3", "mean": 2.52, "tensor": [[2.55, 0, 0], [0, 2.55, 0], [0, 0, 2.48]]}, {"site": "Sr", "mean": 2.38, "tensor": [[2.37, 0, 0], [0, 2.37, 0], [0, 0, 2.4]]}, {"site": "Te1", "mean": -2.5, "tensor": [[-2.48, 0, -0.02], [0, -2.52, 0], [-0.02, 0, -2.49]]}, {"site": "Te2", "mean": -2.5, "tensor": [[-2.51, -0.03, 0.01], [-0.02, -2.49, -0.01], [0.01, -0.02, -2.5]]}], "infrared_active_frequencies_cm-1": [59, 63, 64, 68, 76, 76, 87, 88, 92, 95, 100, 102, 103, 107, 107, 110, 111, 122], "permittivity_that_each_adds": [0.0, 0.01, 0.02, 0.08, 0.05, 0.04, 0.19, 0.34, 0.01, 0.04, 1.26, 1.38, 1.44, 0.12, 0.49, 0.14, 0.07, 0.02], "other_optical_frequencies_cm-1": [58, 60, 61, 65, 79, 81, 85, 89, 90, 92, 99, 105, 108, 108, 110], "highest_polar_longitudinal_frequency_cm-1": 145}, "structure": {"cell": {"a": 8.526, "b": 14.764, "c": 8.524, "beta": 109.49}, "sites": [["Ba", "2a", 0, 0, 0], ["Ba", "4g", 0, 0.3319, 0], ["Ba", "4h", 0, 0.1662, 0.5], ["Sr", "2d", 0, 0.5, 0.5], ["Te", "4i", 0.2563, 0, 0.7464], ["Te", "8j", 0.2447, 0.337, 0.7453]], "relaxed_in": "r²SCAN+rVV10", "starting_structure": "a calculated one from the Alexandria database"}, "ground_state": {"method": "r²SCAN+rVV10", "program": "dft", "energy_above_hull_meV_per_atom": 6, "magnetic_order": "none"}, "notes_on_the_results": {"notes": ["Of the 5.69 that the ions add to the mean permittivity, 1.44 comes from the vibration at 103 cm⁻¹ (kinetic energy 45% Te, 28% Sr and 27% Ba), 1.38 from that at 102 cm⁻¹ (55% Te, 29% Ba and 16% Sr) and 1.26 from that at 100 cm⁻¹ (39% Te, 31% Sr and 30% Ba). The lowest vibration that adds 0.1 or more is at 87 cm⁻¹ (68% Te and 30% Ba), and adds 0.19. The polar vibrations' mean frequency, weighted by what each adds and taken over inverse squares, is 99 cm⁻¹.", "The lowest optical vibration's kinetic energy is 50% Te and 50% Ba, and the highest one's 67% Ba and 32% Sr.", "The structure's symmetry forbids piezoelectricity."]}, "run_times": {"this_property": ["r²SCAN+rVV10 finite-difference Γ-point phonons with their ground state (12 atoms, 36 k-points): 72 s on 16 vCPUs (AMD EPYC).", "r²SCAN DFPT permittivity and Born charges with their ground state (12 atoms, 36 k-points, further k-points of its own for the field's response): 47 s on 16 vCPUs (AMD EPYC).", "Together these used 32 vCPU-minutes."]}}